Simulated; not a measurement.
{"material": "amorphous Si₅₃Al₂₆Ca₂₁ oxynitride with 33% N", "family": "silicate glasses and oxynitrides", "design": {"base": "Si", "second": "Al", "second_percent": 26, "third": "Ca", "third_percent": 21, "fourth": null, "fourth_percent": 0, "nitrogen": 33}, "nominal_atomic_percent": {"Al": 10.72, "Ca": 8.66, "N": 19.39, "O": 39.37, "Si": 21.86}, "method": "The learned potential PET-MAD-S 1.6 cooled 6 melts of about 100 atoms (starting temperature 3900 to 4300 K) at 86 to 94 K/ps, with its pressure corrected to DFT's, to 45% of their starting temperature, and then to 300 K in a few ps. r²SCAN+rVV10 then relaxed each glass's atoms and volume at 0 K. Springs kept the hot anions from pairing. So fast a quench leaves more disorder than a real glass has, and the composition may really crystallise or unmix. VASP then calculated the cells in r²SCAN+rVV10 at one k-point, without spin. A cell counts as relaxed if no force is over 0.15 eV/Å. A learned potential proposes how the ions follow a strain or a field, and directions in which it slides are pinned. That can leave one cell's modulus a fifth too high. The moduli are Voigt's averages, an upper bound. Neighbours are counted within 1.32 times the cation's usual distance to its three nearest anions, and their means are over the cations. The mean bond length averages each kind of bond's median. The formation energy is from the elements' crystals and molecules, whose runs had their own cutoff and k-meshes, with no correction. The electrons' responses are plain r²SCAN's. The spectrum is of independent electrons on a finer mesh, with the empty bands raised by HSE06's shift. Tauc's line is fitted where α is 30,000 to 200,000 per cm, and no gap is given where it ends well below the cells' lowest transitions. The index is at 633 nm, from ε∞ in a finite field, with that spectrum's dispersion.", "check_against_measurements": {"summary": "Against measurements on dense films and bulk glasses of oxides and oxynitrides, this method's mean error, and its root-mean-square error in a change, were: density 1% low and 5% (45 cases); Young's modulus 18% low and 21% (29 cases); index 1% high and 3% (34 cases); dielectric constant κ 3% low and 37% (76 cases); Tauc gap 13% low and 23% (31 cases, and 1 with no value). Over amorphous materials of all sorts, they were 1% high and 2% for 50 bond lengths, and 1% high and 13% for 53 coordination numbers. No formation energy or thermal conductivity was compared.", "properties": {"density": {"bar": "met", "least_change_taken_as_resolved": "12%"}, "Young's modulus": {"bar": "missed, with an error in a change of 21% (23% among films), against a bar of 11% and 64% for predicting no change", "least_change_taken_as_resolved": "26%"}, "refractive index": {"bar": "missed, with an error in a change of 4.1% among films, against a bar of 3.5% and 19% for predicting no change", "least_change_taken_as_resolved": "7%"}, "dielectric constant κ": {"bar": "missed, with an error in a change of 37% (45% among films), against a bar of 15% and 90% for predicting no change", "least_change_taken_as_resolved": "57%"}, "Tauc gap": {"bar": "missed, with an error in a change of 23%, against a bar of 9% and 39% for predicting no change", "least_change_taken_as_resolved": "26%"}, "mean bond length": {"bar": "missed, with an error in a change of 2.7% among films, against a bar of 2% and 22% for predicting no change", "least_change_taken_as_resolved": "4%"}, "mean coordination number": {"bar": "missed, with an error in a change of 13% (15% among films), against a bar of 10% and 69% for predicting no change", "least_change_taken_as_resolved": "17%"}}}, "density_g_per_cm3": {"mean": 2.843, "standard_error": 0.015, "cells": 6}, "youngs_modulus_gpa": {"mean": 113.257, "standard_error": 3.775, "cells": 6}, "refractive_index": {"mean": 1.743, "standard_error": 0.006, "cells": 4}, "static_dielectric_constant": {"mean": 8.182, "standard_error": 0.303, "cells": 4}, "tauc_gap_ev": {"mean": 5.49, "standard_error": 0.092, "cells": 4}, "mean_coordination": {"mean": 4.486, "standard_error": 0.034, "cells": 6}, "mean_bond_length_angstrom": {"mean": 1.925, "standard_error": 0.01, "cells": 6}, "formation_energy_ev_per_atom": {"mean": -2.481, "standard_error": 0.007, "cells": 6}, "reuss_lower_bound_on_youngs_modulus_gpa": 102.95, "neighbours": {"Al": {"N": {"number": 1.562, "median_distance_angstrom": 1.871}, "O": {"number": 2.562, "median_distance_angstrom": 1.778}}, "Ca": {"N": {"number": 1.577, "median_distance_angstrom": 2.552}, "O": {"number": 4.558, "median_distance_angstrom": 2.384}}, "N": {"Al": {"number": 0.862, "median_distance_angstrom": 1.871}, "Ca": {"number": 0.707, "median_distance_angstrom": 2.552}, "Si": {"number": 1.983, "median_distance_angstrom": 1.719}}, "O": {"Al": {"number": 0.695, "median_distance_angstrom": 1.778}, "Ca": {"number": 1.004, "median_distance_angstrom": 2.384}, "Si": {"number": 1.25, "median_distance_angstrom": 1.643}}, "Si": {"N": {"number": 1.756, "median_distance_angstrom": 1.719}, "O": {"number": 2.252, "median_distance_angstrom": 1.643}}}, "spectrum": {"note": "Near and below the gap it includes the defect states that so fast a quench leaves.", "photon_energy_ev": [4.5, 5.0, 5.5, 6.0, 6.5, 7.0, 7.5, 8.0, 8.5], "epsilon_2": [0.002, 0.014, 0.05, 0.138, 0.35, 0.752, 1.238, 1.699, 2.194]}, "notes_on_the_results": {"remarks": ["HSE06's highest filled and lowest empty levels at Γ, which may be a defect's, lie 4.51, 4.45, 4.89, 4.80 eV apart in the cells. It puts the six levels on each side of the gap 1.01 eV further apart, on average, than r²SCAN does.", "Tauc's line is fitted to the cells' mean r²SCAN spectrum of independent electrons, raised by that much, where α is 30,000 to 200,000 cm⁻¹. α first reaches 10,000 cm⁻¹ at 5.70 eV and 100,000 cm⁻¹ at 6.85 eV.", "The cells' own indices are 1.737, 1.762, 1.736, 1.737, and those cells' mean density is 2.835 g/cm³."]}, "run_times": ["melt and quench on the learned potential PET-MAD-S 1.6 (with VASP's single points, to correct its pressure), 6 runs (97 to 102 atoms): 8,296 to 8,827 s each on 4 vCPUs (AMD EPYC).", "r²SCAN+rVV10 relaxation in VASP, 6 runs (97 to 102 atoms): 354 to 561 s each on 16 vCPUs (AMD EPYC).", "r²SCAN response to a field in VASP, 4 runs (97 to 102 atoms): 661 to 1,812 s each on 16 vCPUs (AMD EPYC, Intel Xeon).", "r²SCAN+rVV10 force constants in VASP, 4 runs (97 to 102 atoms): 520 to 648 s each on 16 vCPUs (AMD EPYC).", "r²SCAN+rVV10 elastic constants in VASP, 6 runs (97 to 102 atoms): 849 to 1,576 s each on 16 vCPUs (AMD EPYC, Intel Xeon).", "HSE06 levels in VASP, 4 runs (97 to 102 atoms): 102 to 182 s each on 16 vCPUs (AMD EPYC).", "r²SCAN optical spectrum in VASP, 4 runs (97 to 102 atoms): 515 to 873 s each on 16 vCPUs (AMD EPYC, Intel Xeon)."]}